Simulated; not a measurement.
{"formula": "Ru2TiSn", "space_group": "Fm-3m", "property": "band gap under pressure", "method": {"name": "r²SCAN, from cells of slightly less and more volume with the shape and atoms relaxed, at 0 K", "program": "dft", "known_error": "In our tests of r²SCAN on nine mostly stiff crystals without moments, the gap's dE/d ln V was on average 1.0 eV from the measured one and its dE/dP 7 meV per GPa, though a soft crystal's error per GPa can be many times that."}, "notes": ["The remaining notes are on the crystal's structure and ground state.", "The ground state's two gaps alone don't show whether spin–orbit coupling has inverted the bands.", "In an intermetallic compound, boride, carbide or silicide of a transition metal, the gap in r²SCAN can be too wide as well as too narrow."], "caution": "Some of these results are doubtful; see the notes after them.", "values": {"gap_slope_with_pressure_meV_per_GPa": 0.9, "gap_slope_with_log_volume_eV": -0.19, "least_direct_gap_slope_with_log_volume_eV": -0.37, "hydrostatic_bulk_modulus_GPa": 225}, "structure": {"cell": {"a": 6.252}, "sites": [["Ru", "8c", 0.25, 0.25, 0.25], ["Ti", "4a", 0, 0, 0], ["Sn", "4b", 0.5, 0.5, 0.5]], "relaxed_in": "r²SCAN", "starting_structure": "a calculated one from the Materials Cloud three-dimensional crystals database, as copied in the data set Massive Atomic Diversity"}, "ground_state": {"method": "r²SCAN", "program": "dft", "energy_above_hull_meV_per_atom": 0, "band_gap_eV": 0.14, "band_gap_with_spin_orbit_eV": 0.14, "magnetic_order": "none"}, "notes_on_the_results": {"notes": ["With 1% less and more volume (steps of 0.01 in ln V), and the shape and atoms relaxed, the pressure changes by +2.30 and −2.20 GPa, which is a bulk modulus of 225 GPa.", "The r²SCAN gap changes by +2 meV when squeezed and by −2 meV when stretched, so dE/d ln V is −0.19 eV and dE/dP is 0.9 meV per GPa.", "The least direct gap changes by +4 meV when squeezed and by −4 meV when stretched, so its dE/d ln V is −0.37 eV and its dE/dP is 1.6 meV per GPa.", "A slope of under 1 eV in the volume is within the method's error, so even its sign is unsure.", "Spin–orbit coupling may invert the bands, and these values, which leave it out, could then be far off."]}, "run_times": {"this_property": ["r²SCAN relaxation in a fixed cell, 3 runs (4 atoms, 9×9×9 k-mesh, 1 step): 7 s each on 4 vCPUs, summing to 21 s.", "r²SCAN single point with band energies, 2 runs (4 atoms, 7×7×7 k-mesh, bands at 73 k-points): 3 s each on 4 vCPUs (AMD EPYC).", "Together these used 1.8 vCPU-minutes."]}}